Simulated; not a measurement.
{"material": "amorphous As₃₉Te₃₃Se₂₈", "nominal_atomic_percent": {"As": 39.0, "Se": 28.0, "Te": 33.0}, "how_its_cells_were_made": "A learned potential (a NEP) cooled 6 melts of about 100 atoms (starting temperature 1200 K) at 0.7 K/ps, under 0.3 GPa, and another, PET-MAD, annealed them. VASP, in r²SCAN+rVV10 without spin, then relaxed each glass's atoms and volume at 0 K. The melts were cooled under a load, which was chosen to bring six trial glasses near their measured densities. So fast a quench leaves more disorder than a real glass has, and the composition may really crystallise or unmix.", "cell": "Number 6 of 6. One cell's values scatter about the glass's.", "atoms_in_the_cell": {"As": 40, "Se": 29, "Te": 34}, "structure": {"method": "A learned potential's quench, last relaxed in r²SCAN+rVV10 by our DFT code.", "cubic_cell_side_angstrom": 14.679, "positions_angstrom": {"As": [[4.03, 8.41, 4.67], [6.7, 12.56, 4.24], [5.93, 13.12, 10.52], [6.02, 6.62, 0.12], [4.61, 0.92, 7.0], [1.88, 7.5, 10.04], [12.37, 0.43, 1.03], [0.32, 7.42, 0.82], [0.37, 7.34, 8.04], [4.65, 4.28, 5.1], [6.06, 9.51, 5.98], [12.58, 9.19, 14.61], [14.34, 5.62, 2.39], [8.32, 10.81, 0.17], [1.53, 10.45, 2.13], [10.04, 1.32, 6.81], [12.79, 1.93, 4.49], [9.41, 4.13, 9.34], [8.08, 2.09, 9.69], [3.84, 10.35, 10.33], [2.86, 14.32, 14.37], [8.68, 5.88, 12.26], [1.62, 2.24, 12.19], [10.49, 7.82, 14.52], [12.14, 9.16, 6.86], [12.35, 14.63, 12.31], [12.88, 12.22, 12.57], [0.95, 0.87, 8.43], [0.51, 4.07, 9.31], [10.62, 11.66, 11.78], [2.65, 11.91, 5.19], [9.13, 11.68, 6.9], [11.6, 11.6, 6.47], [10.49, 2.91, 4.92], [11.33, 12.16, 9.47], [14.3, 11.89, 2.87], [12.56, 14.28, 9.82], [4.92, 11.6, 13.54], [3.28, 4.95, 0.93], [6.02, 3.26, 10.57]], "Se": [[5.48, 5.28, 2.09], [11.99, 5.64, 1.85], [13.59, 5.94, 9.4], [6.78, 5.59, 10.84], [4.3, 5.55, 13.46], [2.31, 0.34, 6.51], [14.16, 2.92, 11.23], [4.54, 9.45, 12.48], [0.36, 12.6, 5.02], [8.85, 12.73, 1.57], [7.03, 12.3, 12.55], [13.12, 0.79, 6.54], [9.22, 13.1, 8.85], [7.81, 2.26, 7.27], [12.07, 14.58, 3.33], [1.04, 0.0, 12.83], [9.22, 8.94, 1.52], [2.15, 9.54, 5.61], [4.04, 8.09, 9.24], [8.86, 13.29, 5.09], [2.48, 5.17, 10.17], [10.45, 4.45, 11.5], [3.74, 13.06, 11.26], [7.28, 10.04, 4.08], [6.02, 10.58, 0.84], [3.38, 11.78, 2.89], [6.03, 10.85, 9.5], [4.43, 3.37, 7.31], [14.03, 9.52, 8.36]], "Te": [[1.63, 0.26, 1.96], [10.68, 8.46, 8.96], [5.68, 12.03, 6.63], [7.62, 5.94, 6.71], [6.87, 14.38, 1.05], [8.16, 6.4, 4.07], [10.35, 2.13, 0.49], [3.62, 6.41, 6.26], [1.29, 9.34, 12.56], [8.06, 4.98, 14.62], [0.45, 4.24, 5.67], [12.7, 4.51, 14.19], [8.36, 1.61, 2.35], [2.76, 7.41, 1.75], [14.46, 2.15, 1.02], [13.12, 8.92, 12.08], [5.3, 0.59, 4.51], [8.09, 8.36, 8.0], [14.46, 6.84, 4.7], [0.55, 5.6, 13.6], [1.33, 11.43, 14.38], [9.26, 8.51, 12.28], [10.89, 6.87, 4.37], [2.43, 3.38, 3.98], [4.32, 1.92, 14.44], [6.43, 1.67, 12.64], [2.98, 1.74, 9.97], [11.52, 2.67, 8.55], [0.23, 13.2, 9.43], [11.92, 11.74, 0.27], [10.79, 11.06, 4.0], [13.08, 9.59, 3.39], [11.47, 4.87, 6.38], [9.8, 14.08, 12.46]]}}, "density": {"method": "The volume that VASP's r²SCAN+rVV10 gave after the learned potential's quench.", "known_error": "It was about 4% under the measured density in 32 chalcogenide glasses and films.", "g_per_cm3": 5.05}, "thermal_conductivity": {"method": "Calculated by the harmonic theory of Allen and Feldman, in r²SCAN+rVV10 without spin, by our plane-wave PAW DFT code. That relaxed the cell's atoms again at its volume, to 0.003 eV/Å, and found its force constants by perturbation theory, at 300 eV and Γ. They were interpolated to 4×4×4 wavevectors. The long-ranged forces of the Born charges are left out in this cell, where the filled and empty levels at that k-point, which may be a defect's, lie within 0.5 eV, and the levels there are smeared by 0.05 eV. A mode's diffusivity sums its couplings to the others by the heat flux, and we gave that sum's delta function a Gaussian's standard deviation of 0.32 meV, which is four spacings of the lower half of the modes. The modes have Bose–Einstein statistics, and the structure is frozen at every temperature. Anharmonicity, the long free paths of sound waves, any electrons' heat and a film's interfaces are left out.", "known_error": "It usually reads low, and it failed its check on changes. For about 35 chalcogenide glasses and films at room temperature, it gave a median of about 0.75 of the measured value, and 0.6 to 1.15 for eight in ten. Most bulk selenides read about 0.7, as did Ge₂Sb₂Te₅, the best-measured film, while one laboratory's films and two Te-rich glasses mostly read high. It followed the changes among bulk Ge–Ga–Se glasses, but among like tellurides it did worse than assuming none. Other temperatures are unchecked, and many such glasses soften or crystallise below 600 K.", "cautions": ["Some of these results are doubtful; see the notes after them."], "at_300_k_w_per_m_k": 0.135, "along_x_y_and_z_at_300_k_w_per_m_k": [0.147, 0.125, 0.132], "by_temperature_w_per_m_k": {"100 K": 0.126, "150 K": 0.131, "200 K": 0.133, "250 K": 0.134, "300 K": 0.135, "400 K": 0.135, "500 K": 0.136, "600 K": 0.136}, "notes_on_the_results": {"cautions": ["In this cell, some interpolated modes away from Γ are imaginary, and are left out."]}}, "run_times": ["r²SCAN+rVV10 relaxation, perturbation theory and Allen–Feldman sums in our DFT code (103 atoms): 2,864 s on 16 vCPUs (AMD EPYC)."]}